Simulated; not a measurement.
{"formula": "Ga3Bi", "space_group": "Pm-3m", "property": "relaxed structure and formation energy", "method": {"name": "r²SCAN", "program": "our DFT code", "known_error": "On compounds other than oxides and halides in our tests, it missed measured formation enthalpies by 0.06 eV per atom and volumes by 1.6% on average. Its competing phases and elements may have used any of our builds. Put on one zero, their energies agreed within 0.13 meV per atom in nine of ten, but about one magnetic run in fifty ended in another state."}, "notes": ["A learned potential took the relaxation's first steps, and DFT finished it. No distortion of lower symmetry was looked for, except any that an order of spins or orbitals brings, so the crystal may be unstable against one.", "The values with spin–orbit coupling rest on a further run, with no atom moved. All the others leave it out. In our tests on six compounds, our DFT code and VASP differed by 0.01 eV per atom on average in the coupling's effect on the formation energy.", "The hull is built from a list of measured and predicted phases of these elements, in the same method. Most of those were relaxed by a learned potential and then loosely by DFT, which in a few left the potential's cell as it was.", "Without spin–orbit coupling, which lowers free atoms of Tl, Pb, Bi and Po, the cohesive energy is too high.", "The states at the Fermi level are averaged over about 0.1 eV.", "The formation energy is relative to α-Ga and rhombohedral Bi.", "The relaxed crystal is itself among the listed phases, one from the Materials Project."], "caution": "Some of these results are doubtful; see the notes after them.", "structure": {"cell": {"a": 4.484}, "sites": [["Ga", "3c", 0, 0.5, 0.5], ["Bi", "1a", 0, 0, 0]], "relaxed_in": "r²SCAN", "before_relaxation": {"source": "a calculated one from the Alexandria database", "space_group": "Pm-3m", "cell": {"a": 4.527}, "sites": [["Ga", "3c", 0, 0.5, 0.5], ["Bi", "1a", 0, 0, 0]]}}, "values": {"formation_energy_eV_per_atom": 0.244, "energy_above_hull_meV_per_atom": 257, "cohesive_energy_eV_per_atom": 2.46, "band_gap_eV": 0.0, "states_at_fermi_level_per_eV_per_atom": 0.44, "unenhanced_sommerfeld_coefficient_mJ_per_K2_per_mol_of_atoms": 1.03, "density_g_per_cm3": 7.7, "volume_Å3_per_atom": 22.55, "magnetic_order": "none", "formation_energy_with_spin_orbit_eV_per_atom": 0.257, "band_gap_with_spin_orbit_eV": 0.0, "states_at_fermi_level_with_spin_orbit_per_eV_per_atom": 0.44, "dimensions_of_bonding": 3, "is_polar": false, "nearest_neighbours_Å": {"Ga–Bi": 3.17, "Ga–Ga": 3.17}, "neighbours": {"Ga": "8 Ga at 3.17 Å and 4 Bi at 3.17 Å [cuboctahedron]", "Bi": "12 Ga at 3.17 Å [cuboctahedron]"}, "lowest_mixture_of_other_formulas": [{"formula": "GaBi", "space_group": "F-43m", "share_of_atoms": 0.5, "formation_energy_eV_per_atom": -0.025, "structure_is_from": "the Materials Project"}, {"formula": "Ga", "share_of_atoms": 0.5}], "energy_above_that_mixture_meV_per_atom": 257}, "notes_on_the_results": {"notes": ["In a separate calculation of its elastic constants at 0 K, a strain lowered the structure's energy, so it came out mechanically unstable. These values are for it undistorted.", "Another structure of this formula, one built by analogy with a form of Tl₃Bi, in space group P6_3/mmc, lies 35 meV per atom below the crystal. That structure has a formation energy of 0.210 eV per atom and 22.4 Å³ per atom, and is listed with 8 atoms in its primitive cell. On its own mesh of k-points, that structure's gap is zero in r²SCAN.", "No lower state came from starting with parallel or opposed spins."]}, "run_times": {"relaxation_and_ground_state": ["The learned potential PET-MAD, first guess at the structure, which DFT may not use (4 atoms): 10 s on 4 vCPUs (Intel Xeon).", "Our DFT code, r²SCAN single point, 8 runs: from 4 s (4 atoms, 500 k-points, spin-polarised, light settings) to 7 s (8 atoms, 250 k-points, spin-polarised, light settings) on 4 vCPUs (AMD EPYC), summing to 41 s.", "Our DFT code, r²SCAN relaxation, 2 runs (4 atoms, 5 steps): 5 s (500 k-points) and 11 s (2,916 k-points) on 4 vCPUs (AMD EPYC).", "Our DFT code, r²SCAN single point with band energies (4 atoms, 500 k-points, bands at 118 k-points): 6 s on 4 vCPUs (AMD EPYC).", "Our DFT code, r²SCAN single point with density of states (4 atoms, 1,458 k-points): 10 s on 4 vCPUs (AMD EPYC).", "Our DFT code, r²SCAN+SOC single point with density of states (4 atoms, 1,458 k-points): 9 s on 16 vCPUs (AMD EPYC).", "Together these used 7.9 vCPU-minutes."]}}